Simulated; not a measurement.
{"formula": "ScCl3", "space_group": "R-3", "property": "band gap", "method": {"name": "HSE06, without phonons or spin–orbit coupling, but for the values that name the coupling", "program": "dft", "known_error": "In our tests on ten ionic halides to which it gave 4 to 6 eV, HSE06 was 1.1 to 2.6 eV narrower than the measured band gap."}, "notes": ["Coordinates of k are in the reciprocal axes of the conventional cell."], "values": {"band_gap_eV": 5.16, "gap_type": "indirect", "valence_top_at": "Γ", "conduction_bottom_at": "zone-boundary point k = (0.5, 0, 0.5)", "least_direct_gap_eV": 5.37, "least_direct_gap_at": "zone-boundary point k = (0.5, 0, 0.5)", "band_gap_with_spin_orbit_eV": 5.14}, "structure": {"cell": {"a": 6.346, "c": 17.579}, "sites": [["Sc", "6c", 0, 0, 0.1665], ["Cl", "18f", -0.0005, 0.3555, 0.5803]], "relaxed_in": "r²SCAN+rVV10", "starting_structure": "a measured one from the Crystallography Open Database"}, "ground_state": {"method": "r²SCAN+rVV10", "program": "dft", "energy_above_hull_meV_per_atom": 0, "band_gap_eV": 4.09, "magnetic_order": "none"}, "notes_on_the_results": {"notes": ["The gap with spin–orbit coupling is HSE06's, less the 0.02 eV that the coupling takes from the gap in r²SCAN on this structure."]}, "run_times": {"this_property": ["HSE06 single point with band energies (8 atoms, 3×3×3 k-mesh, bands at 6 k-points): 9 s on 16 vCPUs (AMD EPYC).", "r²SCAN single point, 2 runs (8 atoms): 5 s (4×4×4 k-mesh) and 7 s (6×6×6 k-mesh) on 4 vCPUs (AMD EPYC).", "r²SCAN single point with band energies, 3 runs (8 atoms, 4×4×4 k-mesh): from 6 s (bands at 15 k-points) to 11 s (bands at 72 k-points) on 4 vCPUs (AMD EPYC), summing to 27 s.", "r²SCAN+SOC single point with band energies (8 atoms, 4×4×4 k-mesh, with a search for the band edges over many further k-points): 5 s on 16 vCPUs (Intel Xeon).", "Together these used 6.3 vCPU-minutes.", "Of these, the runs added for a study of the band edges with spin–orbit coupling (methods run: r²SCAN, r²SCAN+SOC) used 3.9 vCPU-minutes.", "A calculation may also rest on runs that weren't added for it."]}}